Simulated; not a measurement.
{"formula": "Ti2ZnGa3", "space_group": "Cmmm", "property": "optical response and colour of a metal", "method": {"name": "r²SCAN", "program": "dft", "known_error": "In our tests on 21 metals, its reflectance near 633 nm missed the measured one by 4 percentage points in the median, but by 19 to 28 in copper, TiN and AuAl₂, and in an earlier test by 38 in VN."}, "notes": ["The spectrum is that of independent particles, without local fields or spin–orbit coupling. The free electrons' damping isn't calculated, but taken as 0.1 eV. The transitions between bands are smeared by 0.1 eV, and their lifetimes, which would smooth peaks and dips, are left out.", "A reflectance is a flat surface's at normal incidence, and the colour is that of its mirror reflection in daylight. They and ε are means over polarisations. The film is free-standing and has that mean ε, and the sunlight is AM1.5G. The sphere is far smaller than the wavelength, and a value for a range is a mean over photon energy.", "The lowest plasmon is taken as the first energy at which ε₁ rises through zero with an ε₂ under 2, or under 5 if that zero is sharp. The strongest peak of energy loss can lie far higher. Over 8 eV ε₁ often grazes zero, so the plasmon can be many eV wide, and another zero could have counted. Its energy hasn't been tested against measurement."], "values": {"unscreened_plasma_energy_of_free_electrons_eV": 4.46, "least_unscreened_plasma_energy_over_polarisations_eV": 3.77, "polarisation_of_plasmon_and_onset": "along a", "lowest_plasmon_eV": 15.77, "interband_onset_eV": null, "reflectance_percent": {"450 nm": 50, "550 nm": 49, "633 nm": 50, "650 nm": 50}, "permittivity_at_633_nm": {"ε1": 5.9, "ε2": 20}, "interband_ε2": {"0.5 eV": 30, "0.75 eV": 24, "1 eV": 25, "1.25 eV": 27, "1.5 eV": 21, "2 eV": 20, "3 eV": 17, "5 eV": 16}, "colour_CIELAB": {"L*": 75, "a*": 1, "b*": -1, "C*": 1}, "sunlight_absorbed_by_an_opaque_piece_percent": 46, "daylight_through_a_10_nm_film_percent": 23, "width_of_hyperbolic_range_eV": 0.0, "absorption_of_a_small_sphere_in_water_um2_per_um3": {"400 to 700 nm": 12, "700 to 1350 nm": 5.6}, "mean_interband_ε2_from_800_to_2500_nm": 25}, "structure": {"cell": {"a": 3.792, "b": 12.101, "c": 3.967}, "sites": [["Ti", "4i", 0, 0.3421, 0], ["Zn", "2c", 0.5, 0, 0.5], ["Ga", "2a", 0, 0, 0], ["Ga", "4j", 0, 0.1731, 0.5]], "relaxed_in": "r²SCAN", "starting_structure": "a calculated one from the Alexandria database"}, "ground_state": {"method": "r²SCAN", "program": "dft", "energy_above_hull_meV_per_atom": 0, "magnetic_order": "none"}, "notes_on_the_results": {"notes": ["The free electrons' plasma energy is 4.46 eV (5.2 along a, 4.3 along b and 3.8 along c). The plasmon is given for light polarised along a, where the crystal conducts best. That polarisation's ε₁ first rises through zero at 1.26 eV, but with an ε₂ of 23 that is too damped to count as a plasmon. The lowest zero that is sharp, or has little loss, is the plasmon at 15.77 eV.", "For light polarised along a, the ε₂ of the transitions between bands is already over 1 at 0.3 eV, the lowest energy that is looked at, so no onset is given. A clear window, in which it stays under 1 just above the plasmon, is looked for only where the plasmon lies under 5 eV.", "At 633 nm, depending on the polarisation, it reflects 48% along a, 53% along b and 48% along c, a contrast of 6 points by the unrounded values.", "The absorption of a small sphere of it in water has no strong, clear peak between 0.5 and 5 eV, but rises to 33 μm² per μm³ by 5 eV. The sphere's plasmon needs ε₁ near −3.5 and a small ε₂.", "From 0.65 eV to 1.26 eV, ε₁ is negative for one polarisation and positive for another, and that is the widest of several such stretches. But to count as hyperbolic it has to be larger in size than ε₂ in both, and no such range is 0.05 eV wide. Within that stretch it comes nearest at 0.87 eV, where ε is −8.5 + 25i along a, −5.9 + 24i along b and 10 + 32i along c."]}, "run_times": {"this_property": ["r²SCAN single point with independent-particle optics (6 atoms, 672 k-points, 336-point k-mesh for the optics, 78 bands, k·p interpolation between the k-points): 57 s on 4 vCPUs (AMD EPYC)."]}}